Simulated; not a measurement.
{"material": "amorphous As₅₀P₉Sb₉S₃₂", "nominal_atomic_percent": {"As": 50.0, "P": 9.0, "S": 32.0, "Sb": 9.0}, "how_its_cells_were_made": "A learned potential (a NEP) cooled 6 melts of about 100 atoms (starting temperature 1200 K) at 0.7 K/ps, under 0.3 GPa, and another, PET-MAD, annealed them. VASP, in r²SCAN+rVV10 without spin, then relaxed each glass's atoms and volume at 0 K. The melts were cooled under a load, which was chosen to bring six trial glasses near their measured densities. So fast a quench leaves more disorder than a real glass has, and the composition may really crystallise or unmix.", "cell": "Number 3 of 6. One cell's values scatter about the glass's.", "atoms_in_the_cell": {"As": 50, "P": 9, "S": 32, "Sb": 9}, "structure": {"method": "A learned potential's quench, last relaxed in r²SCAN+rVV10 by our DFT code.", "cubic_cell_side_angstrom": 13.815, "positions_angstrom": {"As": [[3.65, 3.6, 13.02], [0.3, 8.83, 5.78], [3.33, 2.0, 9.95], [0.89, 7.05, 4.23], [1.64, 0.67, 12.89], [0.14, 5.94, 11.68], [4.32, 10.33, 1.66], [6.46, 4.51, 0.65], [0.78, 5.31, 6.04], [10.08, 2.78, 8.64], [12.35, 4.54, 5.28], [8.83, 3.02, 11.19], [7.74, 0.26, 1.89], [13.26, 12.14, 13.15], [3.92, 9.02, 5.44], [4.98, 11.85, 3.56], [5.1, 4.83, 8.32], [13.72, 7.12, 7.59], [2.32, 6.29, 10.52], [13.47, 0.85, 1.42], [11.47, 0.36, 10.8], [11.37, 7.09, 6.78], [6.15, 8.75, 2.32], [3.17, 11.43, 5.2], [1.34, 10.6, 3.75], [3.3, 0.99, 0.94], [3.07, 3.43, 7.96], [9.43, 2.35, 4.65], [2.67, 12.54, 11.77], [2.76, 8.52, 3.27], [11.71, 9.07, 5.29], [10.34, 6.3, 10.29], [6.79, 1.54, 8.97], [8.95, 0.05, 4.09], [6.01, 11.47, 0.17], [1.8, 2.84, 11.62], [13.51, 2.46, 4.54], [6.1, 9.82, 4.56], [6.73, 3.32, 7.19], [10.64, 1.21, 6.81], [1.84, 8.64, 11.18], [8.14, 5.18, 10.08], [2.01, 8.22, 13.68], [11.64, 1.78, 3.05], [11.8, 4.45, 9.45], [8.74, 4.61, 7.7], [4.22, 5.83, 12.0], [10.22, 8.22, 8.64], [10.35, 12.88, 8.24], [5.5, 2.99, 10.48]], "P": [[13.6, 13.46, 9.96], [1.67, 0.05, 2.39], [12.73, 12.37, 8.16], [11.24, 12.1, 11.94], [5.12, 0.38, 7.79], [6.03, 11.41, 10.64], [0.54, 11.68, 11.1], [12.99, 1.44, 6.58], [2.46, 3.22, 1.26]], "S": [[11.09, 10.71, 10.56], [9.82, 12.09, 13.44], [10.29, 8.18, 13.59], [9.09, 1.65, 0.73], [12.98, 10.04, 0.08], [13.47, 8.04, 11.01], [11.13, 13.44, 3.43], [5.69, 10.06, 12.23], [4.62, 10.85, 9.2], [1.73, 11.87, 1.74], [7.62, 6.11, 13.38], [9.73, 11.31, 6.76], [0.05, 2.45, 8.03], [3.86, 1.71, 6.66], [11.44, 7.97, 3.33], [0.73, 6.37, 0.01], [0.34, 3.07, 1.26], [5.93, 13.29, 11.23], [6.14, 13.16, 6.44], [7.56, 10.35, 1.44], [4.07, 7.35, 13.66], [12.2, 1.65, 12.45], [4.41, 5.71, 6.13], [8.23, 8.03, 7.59], [13.32, 10.49, 8.05], [7.22, 5.4, 4.03], [3.06, 4.37, 2.75], [13.63, 13.23, 6.43], [10.23, 5.01, 1.71], [6.23, 1.76, 2.64], [7.93, 10.93, 9.98], [2.24, 0.32, 4.24]], "Sb": [[10.73, 10.19, 1.09], [8.88, 7.08, 1.45], [12.62, 5.84, 2.87], [7.02, 2.32, 13.01], [3.15, 13.0, 9.11], [7.49, 10.44, 7.56], [8.18, 3.6, 2.53], [11.18, 3.91, 12.08], [5.36, 3.98, 4.74]]}}, "density": {"method": "The volume that VASP's r²SCAN+rVV10 gave after the learned potential's quench.", "known_error": "It was about 4% under the measured density in 32 chalcogenide glasses and films.", "g_per_cm3": 3.87}, "thermal_conductivity": {"method": "Calculated by the harmonic theory of Allen and Feldman, in r²SCAN+rVV10 without spin, by our plane-wave PAW DFT code. That relaxed the cell's atoms again at its volume, to 0.003 eV/Å, and found its force constants by perturbation theory, at 300 eV and Γ. They were interpolated to 4×4×4 wavevectors, with the long-ranged forces of the Born charges. A mode's diffusivity sums its couplings to the others by the heat flux, and we gave that sum's delta function a Gaussian's standard deviation of 0.54 meV, which is four spacings of the lower half of the modes. The modes have Bose–Einstein statistics, and the structure is frozen at every temperature. Anharmonicity, the long free paths of sound waves, any electrons' heat and a film's interfaces are left out.", "known_error": "It usually reads low, and it failed its check on changes. For about 35 chalcogenide glasses and films at room temperature, it gave a median of about 0.75 of the measured value, and 0.6 to 1.15 for eight in ten. Most bulk selenides read about 0.7, as did Ge₂Sb₂Te₅, the best-measured film, while one laboratory's films and two Te-rich glasses mostly read high. It followed the changes among bulk Ge–Ga–Se glasses, but among like tellurides it did worse than assuming none. Other temperatures are unchecked, and many such glasses soften or crystallise below 600 K.", "at_300_k_w_per_m_k": 0.165, "along_x_y_and_z_at_300_k_w_per_m_k": [0.154, 0.149, 0.191], "by_temperature_w_per_m_k": {"100 K": 0.144, "150 K": 0.156, "200 K": 0.161, "250 K": 0.163, "300 K": 0.165, "400 K": 0.166, "500 K": 0.167, "600 K": 0.167}}, "dielectric_response": {"method": "Perturbation theory in r²SCAN+rVV10 by our DFT code, on one shifted k-point, with the ions' part from the harmonic modes at Γ. One soft mode can dominate that part in a cell.", "known_error": "These weren't checked against measurements, and defect levels in a quenched cell's gap can inflate them. In 99 chalcogenide cells the electronic constant was a median 6% above that of a method in VASP, and the static one 9%. In this cell, the program warned that the k-points may be too few for this response.", "electronic_dielectric_constant": 11.0, "static_dielectric_constant": 37.5, "mean_born_charges_e": {"As": 0.32, "P": 1.62, "S": -1.84, "Sb": 3.1}}, "run_times": ["r²SCAN+rVV10 relaxation, perturbation theory with a field and Allen–Feldman sums in our DFT code (100 atoms): 627 s on 16 vCPUs (AMD EPYC)."]}